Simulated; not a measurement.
{"formula": "RbKSeS", "space_group": "P3m1", "property": "relaxed structure and formation energy", "method": {"name": "r²SCAN+rVV10", "program": "dft"}, "notes": ["A learned potential took the relaxation's first steps, and DFT finished it. No distortion of lower symmetry was looked for, except any that an order of spins or orbitals brings, so the crystal may be unstable against one.", "The hull is built from a list of measured and predicted phases of these elements, in the same method. Most of those were relaxed by a learned potential and then loosely by DFT, which in a few left the potential's cell as it was.", "The formation energy is relative to bcc Rb, bcc K, trigonal Se and orthorhombic S₈.", "Our list of phases has no other structure of this formula, so none was compared.", "The gap in r²SCAN+rVV10 is typically 20 to 30% too narrow, by our tests."], "structure": {"cell": {"a": 5.155, "c": 5.89}, "sites": [["Rb", "1a", 0, 0, 0], ["K", "1b", "1/3", "2/3", 0.471], ["Se", "1c", "2/3", "1/3", 0.6812], ["S", "1c", "2/3", "1/3", 0.2928]], "relaxed_in": "r²SCAN+rVV10", "before_relaxation": {"source": "a calculated one from the Alexandria database", "space_group": "P3m1", "cell": {"a": 5.244, "c": 6.035}, "sites": [["Rb", "1a", 0, 0, 0], ["K", "1b", "1/3", "2/3", 0.475], ["Se", "1c", "2/3", "1/3", 0.6803], ["S", "1c", "2/3", "1/3", 0.2984]]}}, "values": {"formation_energy_eV_per_atom": -1.099, "energy_above_hull_meV_per_atom": 19, "cohesive_energy_eV_per_atom": 2.98, "band_gap_eV": 1.3, "gap_is_direct": false, "least_direct_gap_eV": 1.69, "density_g_per_cm3": 2.89, "volume_Å3_per_atom": 33.89, "magnetic_order": "none", "dimensions_of_bonding": 3, "is_polar": true, "nearest_neighbours_Å": {"Se–S": 2.29, "K–S": 3.16, "Rb–S": 3.44}, "neighbours": {"Rb": "3 S at 3.44 Å and 3 Se at 3.52 Å [distorted RbS₃Se₃ trigonal prism]", "K": "3 S at 3.16 Å and 3 Se at 3.22 Å", "Se": "1 S at 2.29 Å, 3 K at 3.22 Å and 3 Rb at 3.52 Å", "S": "1 Se at 2.29 Å, 3 K at 3.16 Å and 3 Rb at 3.44 Å"}, "lowest_mixture_of_other_formulas": [{"formula": "K2S2", "space_group": "P-62m", "share_of_atoms": 0.5, "formation_energy_eV_per_atom": -1.119, "structure_is_from": "the Materials Project"}, {"formula": "Rb2Se2", "space_group": "Pbam", "share_of_atoms": 0.5, "formation_energy_eV_per_atom": -1.117, "structure_is_by_analogy": true}], "energy_above_that_mixture_meV_per_atom": 19}, "notes_on_the_results": {"notes": ["No moments survive from a start with parallel spins.", "The band gap is indirect, from Γ to A. The least direct gap lies at A."], "on_the_method": {"known_error": "On compounds with a large volume per atom in our tests, it missed measured formation enthalpies by 0.06 eV per atom and volumes by 1.7% on average. Its competing phases and elements may have used any of our builds. Put on one zero, their energies agreed within 0.13 meV per atom in nine of ten, but about one magnetic run in fifty ended in another state."}}, "run_times": {"relaxation_and_ground_state": ["The learned potential PET-MAD, first guess at the structure, which DFT may not use (4 atoms): 15 s on 4 vCPUs (Intel Xeon).", "r²SCAN+rVV10 single point, 2 runs (4 atoms): 6 s (100 k-points, spin-polarised) and 6 s (7×7×7 k-mesh) on 4 vCPUs (AMD EPYC).", "r²SCAN+rVV10 relaxation (4 atoms, 100 k-points, 5 steps): 6 s on 4 vCPUs (AMD EPYC).", "r²SCAN+rVV10 single point with band energies, 2 runs (4 atoms, 100 k-points): 4 s (bands at 17 k-points) and 13 s (bands at 79 k-points) on 4 vCPUs.", "Together these used 3.3 vCPU-minutes."]}}